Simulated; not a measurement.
{"material": "amorphous SiO₂/largely crystalline HfO₂ with an oxide layer of 75% Sn and 25% Y", "family": "dipole layers between amorphous silica and largely crystalline hafnia", "design": {"dopant": "Sn", "codopant": "Y", "share": 25}, "added_cations_1e14_per_cm2": {"Sn": 5.44, "Y": 1.81}, "method": "Learned potentials made this structure. NEP89 quenched the two films, and PET-MAD relaxed them, and then, with every mass set to 25 u, melted the middle of the stack at 5000 K, held it at 3200 K for 4.5 ps, cooled it to 1400 K in 9 ps and then to 100 K, and relaxed it. r²SCAN at 500 eV (PAW, Γ point, dipole correction) then relaxed it for up to 12 steps, towards 0.12 eV/Å. Atoms tagged 0 stayed where the potentials put them, and those tagged 2 moved as one body. The undoped stacks' and crystalline oxides' values were calculated beforehand in the DFT code, with the same PAW files. A threshold shift is the vacuum step of a blank, which is the same stack with a layer of HfO₂, less this stack's.", "check_against_measurements": "This method missed its check: for six elements, differences between mean shifts were 0.32 V off, where 0.25 was allowed and predicting no change gives 0.44. That supports a large change's direction, and not its size. The other quantities are unchecked. No measured shift was compared for Sn. Measured with Y alone, in other stacks: −0.14 V for 0.1 nm of its oxide, and −0.22 V for 0.7 nm (Zheng et al., IEEE Transactions on Electron Devices, 2022).", "limits": "There is no silicon channel, gate metal or fixed charge, and the layer was put at the interface by hand. The potentials have no explicit long-range electrostatics. PET-MAD's energies favour large dipoles more than r²SCAN's do, so it probably exaggerates differences between layers. The slab's free faces can set its gap. The melt's height is fixed by an assumed volume for each oxide, which the added thickness mostly repeats.", "note": "This is one small glass. Its step scatters from glass to glass by 0.6 to 1.2 V, depending on the layer, so only the mean of many is a prediction. A state's shares are as the DFT code divides it among the atoms, and another division would give other shares.", "zero_of_the_shifts": "The blank only adds HfO₂ to HfO₂, which should shift nothing, yet its vacuum step lies 0.26 ± 0.05 V from that of the stack with no layer, for an unknown cause. So the zero of these shifts is unsure by about that much, and those from the blank were mostly more negative than the measured ones. This layer's mean shift is negative from the blank and positive from the stack with no layer, so the calculation doesn't show which way it moves a threshold.", "threshold_shift_of_all_cells_V": {"mean": -0.056, "standard_error": 0.067, "cells": 123, "mean_from_the_stack_with_no_layer": 0.187}, "r2SCAN": {"vacuum_step_hafnia_less_silica_eV": 0.814, "slab_gap_eV": 0.461, "highest_filled_state_shares": {"O": 0.95, "Si": 0.0, "Hf": 0.05, "Sn": 0.0, "Y": 0.0}, "lowest_empty_state_shares": {"O": 0.6, "Si": 0.03, "Hf": 0.01, "Sn": 0.36, "Y": 0.0}, "threshold_shift_V": -1.812, "largest_force_left_eV_per_angstrom": 1.954, "dopants": {"Sn": {"effective_coordination_number": 5.12, "oxygen_bond_angstrom": 2.052, "share_of_its_oxygens_on_Si": 0.36, "share_of_its_oxygens_on_Hf": 0.56}, "Y": {"effective_coordination_number": 5.64, "oxygen_bond_angstrom": 2.297, "share_of_its_oxygens_on_Si": 0.42, "share_of_its_oxygens_on_Hf": 0.5}}, "Si_O_Si_bridges": 43, "oxygens_on_one_Si": 10, "O_O_bonds": 0}, "structure_from_the_learned_potentials": {"cell_angstrom": [10.5, 10.5, 29.0], "elements": "O O Si Si Si Si O Si O O O Si O O O O O O O O Si Si Si Si O O O O O O O Si O O O O O O Si O Si O O O Si Si Si Si O O Si Si Si O O O Si O O O O O O Si Si Si O O O O O O Hf O O O Hf O Hf O O Hf Hf O Hf O O O O Hf O Hf Hf O O O O O O O O O O O O O O O O Hf O O Hf Hf O Hf O O O O Hf Hf Hf O Hf Hf Hf Hf O O O O O O Hf O O O O Hf Hf O O Hf Sn O O O Sn Sn O O Sn O O O Sn O Sn O O O Y O O Y O", "tags": "01000011111001110101001001000010001001101101101111101111101100010011000011211122222122212221112211222121211111121222211212121221121122211211212111111111111111111111111", "positions_angstrom": [[1.488, 1.186, 6.824], [3.545, 1.447, 9.75], [5.208, 3.607, 6.168], [2.001, 6.512, 8.389], [0.108, 1.765, 7.519], [2.524, 10.424, 6.598], [9.231, 3.12, 10.945], [8.72, 0.39, 12.17], [2.75, 5.712, 11.862], [2.492, 0.411, 12.077], [6.703, 8.471, 10.535], [10.142, 4.735, 7.818], [2.964, 9.984, 8.117], [8.218, 0.02, 10.664], [4.487, 9.512, 10.038], [7.732, 1.449, 12.872], [0.076, 7.246, 5.025], [8.786, 7.127, 12.807], [6.92, 10.474, 6.037], [5.364, 9.888, 12.485], [5.449, 0.636, 6.371], [6.545, 5.991, 6.31], [4.369, 5.864, 11.507], [3.738, 6.014, 6.033], [5.057, 3.62, 7.785], [4.065, 2.341, 12.185], [7.717, 6.801, 5.554], [5.443, 2.107, 5.691], [2.614, 6.814, 5.2], [1.752, 9.341, 5.666], [2.213, 7.179, 9.824], [5.653, 4.68, 8.848], [9.348, 0.839, 7.009], [1.266, 7.563, 7.393], [9.153, 8.013, 10.213], [9.539, 5.99, 6.998], [3.376, 6.123, 7.618], [4.638, 7.446, 11.645], [8.237, 4.185, 10.193], [9.103, 8.836, 6.14], [5.298, 8.86, 11.254], [0.099, 1.667, 9.144], [10.342, 3.314, 7.038], [9.146, 9.695, 13.137], [6.068, 5.014, 14.022], [9.23, 7.217, 5.954], [2.9, 1.736, 11.222], [7.203, 2.15, 14.239], [4.666, 5.307, 9.992], [6.728, 3.801, 9.76], [0.023, 2.153, 10.693], [4.172, 0.146, 8.996], [1.674, 6.901, 11.35], [8.163, 5.584, 10.961], [8.995, 4.404, 8.823], [0.209, 6.183, 11.198], [9.192, 6.789, 11.324], [7.96, 9.428, 8.234], [1.541, 2.674, 11.027], [10.244, 1.006, 11.842], [6.523, 4.466, 5.742], [3.907, 4.44, 5.605], [3.986, 0.092, 5.851], [8.011, 9.121, 9.847], [1.427, 7.761, 5.776], [8.323, 10.082, 6.807], [5.26, 5.129, 12.624], [1.565, 8.132, 12.326], [5.176, 6.732, 5.843], [1.083, 5.178, 8.429], [6.45, 5.825, 7.96], [5.37, 0.556, 7.99], [7.525, 0.699, 19.32], [5.01, 8.06, 16.603], [7.559, 4.169, 22.153], [3.742, 4.167, 17.576], [4.046, 4.209, 19.549], [9.416, 5.128, 20.146], [7.56, 7.95, 23.532], [0.564, 6.703, 21.951], [4.059, 4.175, 22.163], [5.81, 5.285, 22.436], [4.058, 7.953, 23.538], [9.939, 6.584, 17.745], [5.81, 0.041, 22.445], [0.56, 4.174, 22.162], [9.309, 1.404, 23.925], [5.913, 3.17, 19.105], [2.308, 1.409, 23.932], [4.059, 2.705, 23.556], [5.81, 1.406, 23.922], [9.65, 1.442, 16.855], [7.565, 4.354, 19.152], [7.634, 7.705, 16.525], [2.31, 9.101, 23.969], [2.309, 3.853, 23.975], [0.391, 0.554, 15.414], [6.987, 9.588, 14.892], [9.306, 3.849, 23.974], [0.562, 9.428, 22.152], [4.052, 1.456, 21.969], [5.792, 5.241, 20.388], [2.308, 6.658, 23.916], [4.322, 8.6, 19.632], [7.558, 1.451, 21.967], [9.223, 0.088, 20.269], [5.838, 0.36, 20.379], [6.828, 8.895, 18.988], [5.885, 0.737, 17.739], [4.031, 0.474, 19.53], [9.834, 8.057, 19.883], [4.047, 6.704, 21.952], [5.771, 7.316, 19.939], [0.561, 7.951, 23.537], [5.812, 9.097, 23.964], [2.31, 0.047, 22.45], [7.56, 9.424, 22.146], [0.574, 0.22, 17.999], [2.31, 5.219, 20.255], [4.058, 9.428, 22.152], [6.417, 9.539, 16.757], [0.559, 2.704, 23.557], [3.266, 7.879, 18.035], [9.311, 6.654, 23.904], [8.56, 7.987, 18.376], [9.309, 5.285, 22.436], [2.309, 5.291, 22.441], [0.601, 6.3, 19.573], [1.68, 8.092, 19.336], [5.812, 3.851, 23.975], [0.37, 2.985, 16.98], [6.991, 4.604, 17.223], [5.808, 6.657, 23.903], [0.561, 1.456, 21.97], [7.559, 2.702, 23.553], [8.407, 2.366, 18.556], [8.386, 10.181, 17.592], [9.308, 9.094, 23.962], [3.402, 10.012, 17.839], [0.56, 9.762, 19.761], [9.311, 0.041, 22.445], [3.476, 2.342, 19.46], [7.558, 6.698, 21.948], [2.104, 3.719, 16.403], [0.72, 6.976, 16.256], [2.996, 10.307, 14.61], [7.087, 3.752, 13.905], [2.304, 3.187, 14.487], [8.229, 8.121, 14.396], [1.039, 4.298, 13.43], [6.791, 6.418, 14.521], [1.999, 8.505, 16.419], [2.112, 0.16, 16.451], [4.757, 6.371, 18.419], [3.112, 1.917, 16.587], [2.285, 0.017, 20.394], [4.243, 0.761, 13.429], [1.927, 6.138, 17.731], [6.036, 6.266, 16.599], [7.4, 6.474, 18.928], [5.105, 4.81, 15.346], [1.211, 5.363, 15.234], [0.955, 9.861, 13.446], [10.117, 8.122, 15.058], [5.66, 1.653, 14.643], [5.324, 2.786, 16.902], [8.143, 1.918, 15.534]]}, "structure_after_r2SCAN": {"cell_angstrom": [10.5, 10.5, 29.0], "elements": "O O Si Si Si Si O Si O O O Si O O O O O O O O Si Si Si Si O O O O O O O Si O O O O O O Si O Si O O O Si Si Si Si O O Si Si Si O O O Si O O O O O O Si Si Si O O O O O O Hf O O O Hf O Hf O O Hf Hf O Hf O O O O Hf O Hf Hf O O O O O O O O O O O O O O O O Hf O O Hf Hf O Hf O O O O Hf Hf Hf O Hf Hf Hf Hf O O O O O O Hf O O O O Hf Hf O O Hf Sn O O O Sn Sn O O Sn O O O Sn O Sn O O O Y O O Y O", "tags": "01000011111001110101001001000010001001101101101111101111101100010011000011211122222122212221112211222121211111121222211212121221121122211211212111111111111111111111111", "positions_angstrom": [[1.488, 1.186, 6.824], [3.559, 1.5, 9.696], [5.208, 3.607, 6.168], [2.001, 6.512, 8.389], [0.108, 1.765, 7.519], [2.524, 10.424, 6.598], [9.238, 3.024, 10.914], [9.052, 0.228, 12.151], [2.906, 5.633, 11.837], [2.705, 0.591, 12.141], [6.711, 8.539, 10.479], [10.142, 4.735, 7.818], [2.964, 9.984, 8.117], [8.572, -0.224, 10.67], [4.448, 9.532, 10.073], [7.982, 1.245, 12.773], [0.076, 7.246, 5.025], [8.582, 7.418, 12.477], [6.92, 10.474, 6.037], [5.438, 10.112, 12.406], [5.449, 0.636, 6.371], [6.545, 5.991, 6.31], [4.585, 5.976, 11.481], [3.738, 6.014, 6.033], [5.057, 3.62, 7.785], [4.06, 2.684, 12.056], [7.717, 6.801, 5.554], [5.443, 2.107, 5.691], [2.614, 6.814, 5.2], [1.752, 9.341, 5.666], [2.244, 7.101, 9.847], [5.653, 4.68, 8.848], [9.348, 0.839, 7.009], [1.266, 7.563, 7.393], [9.122, 7.722, 9.932], [9.539, 5.99, 6.998], [3.376, 6.123, 7.618], [4.77, 7.529, 11.722], [8.235, 4.101, 10.201], [9.103, 8.836, 6.14], [5.369, 8.992, 11.271], [0.23, 1.711, 9.144], [10.342, 3.314, 7.038], [9.576, 9.642, 13.184], [6.353, 4.842, 13.891], [9.23, 7.217, 5.954], [2.961, 1.839, 11.149], [7.513, 2.014, 14.109], [4.738, 5.395, 9.986], [6.721, 3.768, 9.743], [0.098, 2.175, 10.686], [4.172, 0.146, 8.996], [1.702, 6.85, 11.351], [8.185, 5.42, 11.098], [9.022, 4.453, 8.873], [0.236, 6.16, 11.315], [9.178, 6.705, 11.226], [7.96, 9.428, 8.234], [1.596, 2.822, 11.092], [10.485, 0.989, 11.784], [6.523, 4.466, 5.742], [3.907, 4.44, 5.605], [3.986, 0.092, 5.851], [8.093, 8.997, 9.79], [1.427, 7.761, 5.776], [8.323, 10.082, 6.807], [5.307, 5.089, 12.616], [1.874, 8.071, 12.278], [5.176, 6.732, 5.843], [1.083, 5.178, 8.429], [6.45, 5.825, 7.96], [5.37, 0.556, 7.99], [7.901, 0.716, 19.247], [5.402, 7.768, 16.25], [8.016, 3.771, 21.876], [4.256, 3.83, 17.585], [4.444, 3.689, 19.547], [9.887, 4.783, 19.899], [8.016, 7.552, 23.255], [1.021, 6.305, 21.674], [4.516, 3.776, 21.886], [6.267, 4.887, 22.16], [4.514, 7.554, 23.261], [10.4, 6.384, 17.484], [6.266, -0.357, 22.168], [1.016, 3.776, 21.886], [9.766, 1.006, 23.648], [6.651, 2.594, 19.167], [2.765, 1.01, 23.655], [4.516, 2.306, 23.279], [6.266, 1.008, 23.646], [10.012, 1.262, 16.763], [8.07, 4.085, 19.022], [8.09, 7.471, 16.31], [2.766, 8.703, 23.692], [2.766, 3.455, 23.699], [0.747, 0.372, 15.305], [7.372, 9.456, 14.782], [9.762, 3.451, 23.697], [1.019, 9.03, 21.876], [4.508, 1.057, 21.692], [6.18, 4.84, 20.065], [2.764, 6.26, 23.639], [4.62, 8.194, 19.373], [8.014, 1.053, 21.69], [9.625, -0.218, 19.994], [6.332, -0.189, 20.124], [7.066, 8.41, 18.534], [6.284, 0.506, 17.619], [4.513, -0.028, 19.318], [10.252, 7.713, 19.697], [4.504, 6.306, 21.675], [6.124, 6.939, 19.668], [1.018, 7.553, 23.26], [6.268, 8.699, 23.687], [2.766, -0.351, 22.173], [8.016, 9.026, 21.869], [0.98, 0.034, 17.84], [2.751, 4.788, 19.983], [4.514, 9.03, 21.876], [6.752, 9.314, 16.644], [1.016, 2.306, 23.28], [3.695, 7.574, 17.674], [9.767, 6.256, 23.627], [8.955, 7.721, 18.205], [9.766, 4.886, 22.159], [2.766, 4.893, 22.164], [1.028, 5.993, 19.39], [2.059, 7.727, 18.931], [6.269, 3.452, 23.698], [0.951, 2.739, 16.723], [7.328, 4.323, 17.104], [6.264, 6.259, 23.626], [1.018, 1.058, 21.693], [8.016, 2.304, 23.276], [9.006, 2.257, 18.328], [8.727, 10.048, 17.452], [9.765, 8.696, 23.685], [3.915, 9.68, 17.515], [0.957, 9.432, 19.553], [9.768, -0.357, 22.169], [4.027, 1.866, 19.141], [8.014, 6.299, 21.672], [2.654, 3.556, 16.328], [1.138, 6.637, 15.924], [3.319, 10.136, 14.539], [7.318, 3.578, 13.594], [3.21, 2.732, 14.403], [8.578, 7.992, 14.328], [2.75, 4.051, 13.164], [7.184, 6.154, 14.366], [2.29, 8.258, 16.158], [2.464, -0.052, 16.367], [5.185, 6.116, 18.095], [3.563, 1.704, 16.412], [2.724, -0.388, 20.11], [4.328, 0.986, 13.504], [2.418, 5.688, 17.225], [6.48, 6.025, 16.41], [7.888, 6.169, 18.794], [5.396, 4.605, 15.199], [1.911, 5.02, 14.708], [1.291, 9.721, 13.48], [10.512, 7.618, 14.636], [5.95, 1.609, 14.54], [5.835, 2.488, 16.846], [8.464, 1.866, 15.4]]}, "run_times": ["melt and quench of 2 cells with the learned potential PET-MAD, 64 runs (167 atoms): 2,192 to 5,399 s each on 4 vCPUs (AMD EPYC, Intel Xeon).", "r²SCAN relaxation, 127 runs (167 atoms): 117 to 1,279 s each on 16 vCPUs (AMD EPYC, Intel Xeon).", "HSE06 single point, 4 runs (167 atoms): 496 to 995 s each on 16 vCPUs (AMD EPYC, Intel Xeon)."]}